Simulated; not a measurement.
{"title": "Diffusion of W through NiAl, by Ni vacancies", "series": ["Guests in NiAl, on the Ni site", "W in intermetallic compounds, on a host atom's site"], "method": "Plane-wave PAW DFT in our DFT code, in a neutral periodic cell of the ideal crystal, of fixed size, at 0 K, with no zero-point energy or spin–orbit coupling. The learned potential PET-OMat-S 1.0 proposed starting structures, and gives none of the values. r²SCAN relaxed them with quicker settings: a 2×2×2 k-mesh, a smearing of 0.2 eV, coarser grids, larger cores for a host's late metals, and plane waves that fade out around 390 eV. r²SCAN's energies are single points at those structures, on a 6×6×6 mesh (interpolated from a coarser one) with that cutoff at 510 eV and a search for lower electronic and magnetic states, and are extrapolated from a smearing of 0.1 eV to none. PBEsol, RPBE and optB86b-vdW gave single points on the coarse mesh, with spin only where r²SCAN has moments and with those structures stretched to each one's own lattice, and take r²SCAN's correction for the mesh.", "search": "The potential found 6 forms and tried 42 paths between them. r²SCAN then made 7 relaxations, screened the saddles that could matter by single points, and made 5 climbing-image elastic bands, from bent starts. No saddle's vibrations were calculated. The search allows one vacancy, within 5.2 Å of the guest, and at most one host atom on a wrong site, so it leaves out clusters of vacancies. This is diffusion through the perfect lattice, while in a real film grain boundaries are often much faster.", "definitions": "The migration barrier is the highest saddle of the lowest path found on which the guest can travel without end, over the defect's lowest form. The pair has to travel as a whole, so the vacancy must also get round the guest, or leave it and come back. A binding energy is positive where the two attract. The activation energies are the highest saddle over the lone guest on its site, with and without the cost of making the vacancy, and hold at low temperature while few guests are paired. But where a vacancy costs less than the binding energy, most guests on these sites are paired in equilibrium, so the one with equilibrium vacancies counts from the pair, and equals the migration barrier. Clusters aren't allowed for. A guest that prefers another sort of site has to pay that difference too. A removed host atom goes to a reservoir at either of two limits. Each is where the host meets that pure element (face-centred cubic Ni; face-centred cubic Al) or, if that comes first, where the other element's vacancies cost nothing. Each method has its own limits, which are named as in r²SCAN. These are outer bounds, which ignore antisites, the host's other compounds and any that the guest would form. A relaxation volume is by how much the defect would swell a free crystal, and directions are on the conventional cell's three axes.", "known_errors": "Against measurements, the main method's activation energies with equilibrium vacancies, taken at a pure element's chemical potential or midway between the two and not at these records' narrower limits, were 51% off on average (2.25 eV, and at worst 101% too high, for Mo in MoSi₂) for 10 cases in TiC, ZrC, NbC, NiAl, MoSi₂, TiSi₂, CoSi₂ and TiN, and 9 were too high. That misses our mark for the values. The other functionals erred alike. The cell's size and the search's limits explain a part. The rest, which wasn't tested, is probably that real samples are off stoichiometry, and diffuse by clusters of defects or along boundaries. So diffusion in a real film may be many decades faster. The barrier wasn't checked apart from the other terms. In tests, a final mesh 1.6 times as dense moved 9 barriers by 0.01 eV on average (0.4% of their size, and 0.03 eV at most), and 21 vacancies' formation energies by 0.03 eV on average (1.4% of their size, and 0.13 eV at most). Cells of twice the size moved 14 barriers by 0.09 eV on average (3.0% of their size, and 0.39 eV at most), and 12 vacancies' formation energies by 0.07 eV on average (2.3% of their size, and 0.29 eV at most). VASP in our DFT code's place moved 7 barriers by 0.01 eV on average (0.3% of their size, and 0.02 eV at most), and 4 vacancies' formation energies by 0.01 eV on average (0.3% of their size, and 0.02 eV at most). The search can miss a lower path or form. Of 53 routes that a test searched again, twice as hard and with other potentials, 4 ended with a saddle or a resting form over 0.1 eV lower, and 2 with one that much higher, by up to 23% of the barrier. Binding energies are less sure in proportion. The denser mesh moved 7 of them by 0.03 eV on average (9% of their size, and 0.06 eV at most), and the larger cells moved 10 by 0.04 eV (10%, and 0.14 eV at most).", "doubts": ["Some of these results are doubtful; see the notes after them."], "host": {"name": "NiAl", "structure": "CsCl type", "space_group": "Pm-3m (221)", "r²SCAN lattice constants, Å": [2.864, 2.864, 2.864], "r²SCAN bulk modulus, GPa": 176, "supercell": "108 sites, at least 12.15 Å from their images", "formation energy, eV per atom": {"r²SCAN": -0.67, "PBEsol": -0.67, "RPBE": -0.64, "optB86b-vdW": -0.66}, "r²SCAN mean Bader charges, e": {"Ni": -1.94, "Al": 1.94}, "r²SCAN chemical potentials, in eV from the pure elements'": {"Ni-rich": {"Ni": 0.0, "Al": -1.34}, "Al-rich (where Ni vacancies cost nothing)": {"Ni": -1.06, "Al": -0.29}}}, "values": {"migration barrier, eV": {"r²SCAN": 2.79, "PBEsol": 2.68, "RPBE": 2.54, "optB86b-vdW": 2.62}, "vacancy's formation energy, eV": {"against pure Ni": {"r²SCAN": 1.06, "PBEsol": 1.12, "RPBE": 1.04, "optB86b-vdW": 1.06}, "Ni-rich": {"r²SCAN": 1.06, "PBEsol": 1.12, "RPBE": 1.04, "optB86b-vdW": 1.06}, "Al-rich (where Ni vacancies cost nothing)": {"r²SCAN": 0.0, "PBEsol": 0.0, "RPBE": 0.0, "optB86b-vdW": 0.0}}, "activation energy with equilibrium vacancies, eV": {"Ni-rich": {"r²SCAN": 3.73, "PBEsol": 3.68, "RPBE": 3.48, "optB86b-vdW": 3.57}, "Al-rich (where Ni vacancies cost nothing)": {"r²SCAN": 2.79, "PBEsol": 2.68, "RPBE": 2.54, "optB86b-vdW": 2.62}}, "binding energy of the lowest pair, eV": {"r²SCAN": 0.12, "PBEsol": 0.11, "RPBE": 0.11, "optB86b-vdW": 0.11}, "activation energy at a fixed concentration of vacancies, eV": {"r²SCAN": 2.68, "PBEsol": 2.57, "RPBE": 2.43, "optB86b-vdW": 2.51}, "r²SCAN binding energy of a pair 4.96 Å apart, partly with the quicker settings, eV": 0.0, "the path's highest hop that moves the guest": {"in which": "the guest moves 2.96 Å", "its top over the lowest pair, eV": {"r²SCAN": 2.76, "PBEsol": 2.68, "RPBE": 2.58, "optB86b-vdW": 2.62}}, "directions": "That barrier is for travel in all three dimensions.", "agreement": "r²SCAN, PBEsol, RPBE and optB86b-vdW put the migration barrier from 2.54 to 2.79 eV, a spread of 9% of r²SCAN's value."}, "rates": {"about": "Each is log₁₀ of a rate in s⁻¹, as ν exp(−E/kT) with that functional's energy. ν is 5.1 THz, the frequency in a sine-shaped well of the limiting hop's r²SCAN height, length and mass. That leaves out the entropy and the number of equivalent hops, which can add two or more decades, and an error of 0.1 eV is 0.75 decades at 400 °C.", "one pair's passages over the highest saddle": {"100 °C": {"r²SCAN": -25.0, "PBEsol": -23.5, "RPBE": -21.6, "optB86b-vdW": -22.6}, "400 °C": {"r²SCAN": -8.2, "PBEsol": -7.3, "RPBE": -6.3, "optB86b-vdW": -6.9}, "800 °C": {"r²SCAN": -0.4, "PBEsol": 0.1, "RPBE": 0.8, "optB86b-vdW": 0.4}}}, "the lowest form, in r²SCAN": {"form": "The guest is on a site of Ni, 0.03 Å from its centre. Empty site: Ni (4.0 Å from the guest).", "guest's nearest atoms' distances, Å": {"Al": [2.55, 2.55, 2.55, 2.55, 2.55, 2.55, 2.56, 2.57], "Ni": [2.88, 2.88, 2.89, 2.89, 2.91, 2.91]}, "guest's Bader charge, e": -3.36, "guest's Bader volume, Å³": 27.8, "guest's moment, μB": 0.0, "relaxation volume, Å³": 5.9, "atoms around the guest (x y z from it, Å)": "Al 1.49 -1.44 1.49; Al 1.49 1.44 1.48; Al -1.50 1.48 1.44; Al -1.50 -1.48 1.44; Al 1.45 -1.48 -1.49; Al 1.45 1.48 -1.49; Al -1.49 1.46 -1.49; Al -1.49 -1.46 -1.49; Ni -0.06 0.00 2.88; Ni 2.88 0.00 -0.06; Ni -0.01 2.89 -0.01; Ni -0.01 -2.89 -0.01; Ni -0.02 0.00 -2.91; Ni -2.91 0.00 -0.02"}, "the highest saddle, in r²SCAN": {"on a hop in which": "an atom of Ni moves 2.98 Å", "that atom's nearest atoms' distances, Å": {"Al": [2.23, 2.23, 2.29, 2.29]}, "guest's nearest atoms' distances, Å": {"Al": [2.53, 2.53, 2.56, 2.56, 2.56, 2.56, 2.59, 2.59], "Ni": [2.81, 2.9, 2.94, 2.94, 2.94, 2.99]}, "guest's moment, μB": 0.0, "relaxation volume, Å³": 12.3, "atoms around the guest (x y z from it, Å)": "Al -1.48 1.44 1.47; Al -1.48 -1.44 1.47; Al 1.41 -1.51 -1.51; Al 1.41 1.51 -1.51; Al 1.41 1.73 1.25; Al 1.41 -1.73 1.25; Al -1.54 -1.44 -1.50; Al -1.54 1.44 -1.50; Ni 2.81 0.00 -0.03; Ni -0.05 0.00 -2.90; Ni -2.94 0.00 0.00; Ni -0.14 2.94 -0.08; Ni -0.14 -2.94 -0.08; Ni 1.36 0.00 2.66"}, "path": {"about": "Energies here are r²SCAN's with the quicker settings, over form A, which is the lowest with the final ones. These hops can be repeated without end, and each round advances the guest by 1.65 Å along [1 -1 -1] on average.", "forms": {"A": {"energy, eV": 0.0, "form": "The guest is on a site of Ni, 0.03 Å from its centre. Empty site: Ni (4.0 Å from the guest)."}, "B": {"energy, eV": 0.43, "form": "The guest is on a site of Ni, 0.05 Å from its centre. Empty site: Ni (2.9 Å from the guest)."}}, "hops": [{"from": "A", "to": "B", "in which": "an atom of Ni moves 2.98 Å", "top, eV": 2.83}, {"from": "B", "to": "B", "in which": "the guest moves 2.96 Å", "top, eV": 2.82}, {"from": "B", "to": "A", "in which": "an atom of Ni moves 2.98 Å", "top, eV": 2.83}]}, "notes_on_the_results": {"doubts": ["A host atom's hop limits the path, and atoms can take wrong sites well under its top. Cycles with two host atoms on wrong sites weren't tried, so the barrier is an upper bound."]}, "run_times": ["r²SCAN relaxation of the perfect supercell, in our DFT code (108 atoms): 32 s on 16 vCPUs (AMD EPYC).", "r²SCAN single points at the full cutoff, on the fine mesh with a search for lower electronic states, and on the coarse mesh, in our DFT code, 8 runs (107 to 108 atoms): 1,017 to 1,692 s each on 16 vCPUs (AMD EPYC).", "single points in PBEsol, RPBE, optB86b-vdW, in our DFT code, 4 runs (107 to 108 atoms): 82 to 860 s each on 8 vCPUs (AMD EPYC).", "relaxations of a reference crystal or molecule in each functional, in our DFT code, 8 runs (1 to 4 atoms): 4 to 18 s each on 8 vCPUs (AMD EPYC).", "a search for forms and paths with the learned potential PET-OMat-S 1.0, which only proposes structures (107 atoms): 340 s on 8 vCPUs (Intel Xeon).", "a stretch of the search for the lowest path, which is many r²SCAN relaxations and elastic bands, in our DFT code (107 atoms): 1,058 s on 16 vCPUs (AMD EPYC).", "a search for single sites' forms with the learned potential PET-OMat-S 1.0, which only proposes structures, 2 runs (107 to 108 atoms): 46 to 409 s each on 4 vCPUs (AMD EPYC, Intel Xeon).", "r²SCAN relaxations of one site, in our DFT code, 2 runs (107 to 108 atoms): 25 to 105 s each on 8 vCPUs (AMD EPYC)."]}